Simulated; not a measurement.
{"formula": "SrLaMg2", "space_group": "P4/mmm", "property": "plasma frequency and Fermi velocity", "method": {"name": "r²SCAN", "program": "The DFT code and BoltzTraP2 26.3.1", "known_error": "In our tests on 28 metals, its plasma frequencies missed the measured ones by 13% in the median and were mostly too high, most of all in the magnets Fe and FeSn, at 1.7 and 2.6 times the measured."}, "notes": ["BoltzTraP2 interpolated the bands from 10206 irreducible k-points. The sums over the Fermi surface are at 300 K, without spin–orbit coupling. The plasma frequency is Drude's, unscreened. All electrons are taken to have one mean free path λ, which isn't calculated. Correlations that make electrons heavier are left out.", "These are the figures of the magnetic order that is given, and can change much with that order."], "caution": "The crystal's structure or ground state is in some doubt; see the notes after the results.", "structure": {"cell": {"a": 5.794, "c": 4.056}, "sites": [["Sr", "1a", 0, 0, 0], ["La", "1c", 0.5, 0.5, 0], ["Mg", "2e", 0, 0.5, 0.5]], "relaxed_in": "r²SCAN", "starting_structure": "a calculated one from the Alexandria database"}, "values": {"plasma_frequency_eV": 1.79, "rms_fermi_velocity_1e5_m_per_s": 2.55, "resistivity_times_mean_free_path_1e-16_ohm_m2": 42.8, "lowest_plasma_frequency_eV": 1.57, "highest_plasma_frequency_eV": 2.17, "resistivity_times_mean_free_path_along_best_axis_1e-16_ohm_m2": 31.9, "resistivity_times_mean_free_path_along_worst_axis_1e-16_ohm_m2": 51.7}, "ground_state": {"method": "r²SCAN", "program": "dft", "energy_above_hull_meV_per_atom": 43, "magnetic_order": "antiferromagnetic", "kind_of_order_is_decided_in_this_method": false}, "notes_on_the_results": {"notes": ["The plasma frequency is 1.57 eV in the ab plane and 2.17 along c, with a root mean square of 1.79. On their own k-mesh, these sums have 0.65 states per eV and atom at the Fermi level.", "The resistivity times λ is 51.7 × 10⁻¹⁶ Ω m² in the ab plane and 31.9 along c, with a harmonic mean of 42.8.", "The remaining notes are on the crystal's structure and ground state.", "Another structure of this formula, one from Alexandria in space group P4/mmm too but with its atoms arranged differently, lies 7 meV per atom below the crystal.", "The magnetic order is undecided, since the lowest states are too close to rank with confidence. Only some starts reach its moments, and DFT often gives such a metal moments that the real one lacks, so this one's may not be real."]}, "run_times": {"this_property": ["r²SCAN single point with band energies, 22 runs (8 atoms, 768 k-points, spin-polarised): from 15 s (bands at 36 k-points) to 2.5 min (bands at 1,269 k-points) on 16 vCPUs, summing to 25 min.", "BoltzTraP2, band interpolation and Boltzmann transport, 5 runs (8 atoms, 18 bands): from 5 s (36 irreducible k-points) to 14 s (1,269 irreducible k-points) on 4 vCPUs (AMD EPYC), summing to 36 s.", "BoltzTraP2, band interpolation and Boltzmann transport, 2 runs (8 atoms, 18 bands): 74 s (3,610 irreducible k-points) and 11 min (10,206 irreducible k-points) on 32 vCPUs.", "Together these used 13 vCPU-hours."]}}